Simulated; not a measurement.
{"formula": "Nb5Mo4Cr", "space_group": "P4/mmm", "property": "Bader charges", "method": {"name": "r²SCAN, with Bader's analysis of the density", "program": "our DFT code", "known_error": "In our tests on over 100 crystals, our DFT code's and VASP's mean charges of an element differed by 0.01 e in the median, and by about 0.3 e at most, in perchlorates, where our DFT code's match a calculation with all the electrons."}, "notes": ["Sites are numbered by element in the order of the structure's list, and are given only where an element's atoms differ by 0.05 e or more.", "A Bader charge is not an oxidation state: in a salt it's usually smaller, and in an alloy it also counts how the atoms share the space.", "Our own script averages the atoms' charges, and gives any maximum of the density on a bond between two like atoms of a non-metal or metalloid to those atoms.", "Electrons between the atoms, as in an electride, count as an atom's unless the density has a maximum there.", "The remaining notes are on the crystal's structure and ground state.", "r²SCAN puts the magnetic metals Cr, Fe and Co too low in energy beside many of their compounds, so one that has been made can seem unstable, most of all where that element is among its competing phases.", "r²SCAN can give a metal moments that are too large, or that the real one lacks, and can choose the wrong order."], "caution": "The crystal's structure or ground state is in some doubt; see the notes after the results.", "values": {"mean_charges_e": {"Nb": 0.53, "Mo": -0.59, "Cr": -0.29}, "charges_of_unlike_sites_e": {"Nb1": 0.57, "Nb2": 0.57, "Nb3": 0.46}, "mean_basin_volumes_Å3": {"Nb": 15.3, "Mo": 18.1, "Cr": 14.6}}, "structure": {"cell": {"a": 3.199, "c": 15.971}, "sites": [["Nb", "1a", 0, 0, 0], ["Nb", "2g", 0, 0, 0.2023], ["Nb", "2g", 0, 0, 0.4038], ["Mo", "2h", 0.5, 0.5, 0.1011], ["Mo", "2h", 0.5, 0.5, 0.3034], ["Cr", "1d", 0.5, 0.5, 0.5]], "relaxed_in": "r²SCAN", "starting_structure": "a calculated one from the Alexandria database"}, "ground_state": {"method": "r²SCAN", "program": "our DFT code", "energy_above_hull_meV_per_atom": 57, "magnetic_order": "antiferromagnetic", "kind_of_order_is_decided_in_this_method": false}, "notes_on_the_results": {"notes": ["The remaining notes are on the crystal's structure and ground state.", "The magnetic order is undecided, since the lowest states are too close to rank with confidence."]}, "run_times": {"this_property": ["Our DFT code, r²SCAN single point with Bader charges (20 atoms, 256 k-points, spin-polarised): 57 s on 16 vCPUs (AMD EPYC)."]}}